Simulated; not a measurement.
{"formula": "BaFe2Al9", "space_group": "P6/mmm", "property": "surface energy and work function", "of": {"face": "(1 0 -1 0)", "termination": "half a plane of BaAl, with 2 Al at 1.50 Å beneath it as cut"}, "method": {"name": "r²SCAN on a slab", "program": "dft", "known_error": "In our r²SCAN tests on four faces of Fe and Ni, work functions were 0.25 to 1.0 eV too low, and Fe's mean surface energy matched measurement; other magnets' are untested."}, "notes": ["The slab was started in the crystal's magnetic order, and no other was tried at the face.", "The surface stress is rough: in our test on one face of a metal, it went from 0.8 to 1.9 N/m with the mesh and the thickness.", "The moments are sizes, for each element's outermost atoms, however deep those lie. Each is within a sphere whose radius is about 0.4 of its atom's shortest bond, so a change in that bond at the face changes the value by that alone.", "The cut leaves half of one plane on each side, and a face that ends in a whole plane can have very different values.", "The cut breaks 25.5 Ba–Al (3.59 to 3.99 Å), 19.1 Al–Al (2.84 to 3.00 Å), 3.2 Ba–Ba (3.94 Å) and 3.2 Fe–Al (2.30 Å) bonds per nm², for the two new faces together.", "The slab is bare and stoichiometric. A learned potential (PET-OMat) chose its cut and starting positions, from which r²SCAN relaxed it. A reconstruction may have been missed, and no other thickness was tried.", "The remaining notes are on the crystal's structure and ground state.", "r²SCAN can give a metal moments that are too large, or that the real one lacks, and can choose the wrong order."], "structure": {"cell": {"a": 7.98, "c": 3.935}, "sites": [["Ba", "1a", 0, 0, 0], ["Fe", "2c", "1/3", "2/3", 0], ["Al", "3f", 0.5, 0, 0], ["Al", "6m", 0.2168, 0.4336, 0.5]], "relaxed_in": "r²SCAN", "starting_structure": "a calculated one from the Materials Project", "slab": {"atoms": 48, "thickness_A": 13.8, "surface_cell": {"a": 7.87, "b": 7.98, "gamma": 90.0}}}, "values": {"surface_energy_J_per_m2": 1.27, "work_function_eV": 3.5, "tensile_surface_stress_averaged_over_directions_N_per_m": 0.6, "outer_atoms_move_out_from_slab_middle_A": {"Ba": -0.28, "Al": 0.15}, "moment_within_spheres_of_topmost_atoms_μB": {"Fe": 1.66}, "their_moment_within_spheres_in_the_crystal_μB": {"Fe": 1.19}}, "ground_state": {"method": "r²SCAN", "program": "dft", "energy_above_hull_meV_per_atom": 0, "magnetic_order": "antiferromagnetic"}, "notes_on_the_results": {"notes": ["Another cut of this face gives 1.29 J/m², as the mean of its two sides."]}, "run_times": {"this_property": ["The learned potential PET-OMat, first guess at the structure, which DFT may not use (24 atoms): 9 s on 4 vCPUs (AMD EPYC).", "The learned potential PET-OMat, screening and relaxations of candidate slabs, 4 runs: from 52 s (at most 96 atoms, 1 face) to 2.7 min (at most 96 atoms, 7 faces) on 16 vCPUs (AMD EPYC), summing to 6.9 min.", "r²SCAN relaxation in a fixed cell, 6 runs (spin-polarised, cell with vacuum): from 51 s (48 atoms, 25 k-points, 5 steps) to 2.9 min (72 atoms, 15 k-points, 6 steps) on 16 vCPUs (AMD EPYC), summing to 10 min.", "r²SCAN single point, 9 runs (spin-polarised): from 22 s (24 atoms, 441 k-points) to 3.6 min (72 atoms, 28 k-points, cell with vacuum) on 16 vCPUs (AMD EPYC), summing to 15 min.", "Together these used 8.7 vCPU-hours.", "These runs were for 6 cuts of its faces together."]}}